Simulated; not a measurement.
{"formula": "BiI3", "space_group": "R-3", "property": "the gap and the moments in HISS, a hybrid with two range separations", "method": {"name": "a middle-range hybrid, starting from the crystal as relaxed in r²SCAN+rVV10", "program": "dft", "run_in": "HISS", "in_general": "HISS has exact exchange only at middle range (Lucero et al., 2012). Spin–orbit coupling and zero-point motion are left out. Allowing for those, in our tests it usually beat HSE06 in main-group semiconductors above 1.5 eV (tetrahedral ones mostly within 0.3), copper and silver halides, and wide-gap ionic crystals, though there it stays too narrow. Narrower gaps were too wide, and transition-metal oxides' by up to 3 eV. The DFT code gives the levels and the moments, and our own scripts find the band edges among them.", "caveats": ["Spin–orbit coupling, which is left out, may narrow this gap. In our tests on 266 insulators with bismuth, pooled over methods from PBE and r²SCAN to hybrids and G₀W₀, it took 0.45 eV off the gap in the median, and up to 1.7.", "The authors of HISS fitted its three parameters partly to the band gaps of a small set of solids, and this crystal may have been among them."]}, "notes": ["The DFT code calculated the crystal as relaxed in r²SCAN+rVV10, with no atom moved, in HISS, which has exact exchange only at middle range, on PBE: at most 36%, where two electrons are 0.8 Å apart, and none where they meet or are far apart."], "values": {"band_gap_by_HISS_in_eV": 3.31, "excess_of_the_least_direct_gap_over_the_band_gap_by_HISS_in_eV": 0}, "structure": {"cell": {"a": 7.55, "c": 20.871}, "sites": [["Bi", "6c", 0, 0, 0.1666], ["I", "18f", 0.0033, 0.3353, 0.9198]], "relaxed_in": "r²SCAN+rVV10", "starting_structure": "a measured one from the Crystallography Open Database"}, "notes_on_the_results": {"notes": ["Band gap (HISS): 3.31 eV, direct, at a point near k = (0, 0, 1). The valence bands are as high at a point near k = (0.09, 0.11, 0.76), to within 0.01 eV. The conduction bands are as low at the zone-boundary point k = (0, 0, 1.5), to within 0.01 eV. Spin–orbit coupling, which is left out, may narrow this gap. In our tests on 266 insulators with bismuth, pooled over methods from PBE and r²SCAN to hybrids and G₀W₀, it took 0.45 eV off the gap in the median, and up to 1.7. r²SCAN+rVV10's own gap is 2.72 eV, from a point near k = (0.09, 0.11, 0.76) to a point near k = (0, 0, 1), and its least direct gap is 2.74 eV. Here k is in the reciprocal axes of the conventional cell."]}, "run_times": {"this_calculation": ["HISS single point with band energies (8 atoms, 3×3×3 k-mesh, bands at 6 k-points): 1.7 min on 16 vCPUs (AMD EPYC)."]}}